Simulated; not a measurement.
{"formula": "Zr3Ru2Ag", "space_group": "P4/mmm", "property": "relaxed structure and formation energy", "method": {"name": "r²SCAN", "program": "dft", "known_error": "On alloys and other crystals with few anions or none in our tests, it missed measured formation enthalpies by 0.05 eV per atom and volumes by 1.5% on average. Its competing phases and elements may have used any of our builds. Put on one zero, their energies agreed within 0.13 meV per atom in nine of ten, but about one magnetic run in fifty ended in another state."}, "notes": ["A learned potential took the relaxation's first steps, and DFT finished it. No distortion of lower symmetry was looked for, except any that an order of spins or orbitals brings, so the crystal may be unstable against one.", "The hull is built from a list of measured and predicted phases of these elements, in the same method. Most of those were relaxed by a learned potential and then loosely by DFT, which in a few left the potential's cell as it was.", "In our tests the cohesive energies of 22 transition metals missed by 0.4 eV per atom on average, and a compound carries its elements' errors in proportion.", "The states at the Fermi level are averaged over about 0.1 eV.", "A label such as Zr1 counts that element's sites, in the structure's order.", "The formation energy is relative to ω-Zr (lower in r²SCAN than its usual form), hcp Ru and fcc Ag.", "Our list of phases has no other structure of this formula, so none was compared."], "values": {"formation_energy_eV_per_atom": -0.46, "energy_above_hull_meV_per_atom": 61, "cohesive_energy_eV_per_atom": 5.88, "band_gap_eV": 0.0, "states_at_fermi_level_per_eV_per_atom": 0.57, "unenhanced_sommerfeld_coefficient_mJ_per_K2_per_mol_of_atoms": 1.34, "density_g_per_cm3": 8.84, "volume_Å3_per_atom": 18.28, "magnetic_order": "none", "dimensions_of_bonding": 3, "is_polar": false, "nearest_neighbours_Å": {"Zr–Ru": 2.81, "Zr–Ag": 3.0}, "neighbours": {"Zr1": "8 Ru at 2.83 Å and 6 Zr (4 at 3.25 and 2 at 3.27 Å)", "Zr2": "4 Ru at 2.81 Å, 4 Ag at 3.00 Å and 5 Zr (4 at 3.25 and 1 at 3.27 Å)", "Ru": "8 Zr (4 at 2.81 and 4 at 2.83 Å) and 5 Ru (4 at 3.25 and 1 at 3.31 Å)", "Ag": "8 Zr at 3.00 Å and 4 Ag at 3.25 Å"}, "shortest_distances_of_other_pairs_Å": {"Ru–Ag": 3.55}, "lowest_mixture_of_other_formulas": [{"formula": "ZrRu", "space_group": "Pm-3m", "share_of_atoms": 0.667, "formation_energy_eV_per_atom": -0.72, "structure_is_from": "the Materials Project"}, {"formula": "ZrAg", "space_group": "P4/nmm", "share_of_atoms": 0.333, "formation_energy_eV_per_atom": -0.123, "structure_is_from": "the Materials Project"}], "energy_above_that_mixture_meV_per_atom": 61}, "structure": {"cell": {"a": 3.247, "c": 10.405}, "sites": [["Zr", "1a", 0, 0, 0], ["Zr", "2g", 0, 0, 0.3144], ["Ru", "2h", 0.5, 0.5, 0.1591], ["Ag", "1d", 0.5, 0.5, 0.5]], "relaxed_in": "r²SCAN", "before_relaxation": {"source": "a calculated one from the Alexandria database", "space_group": "P4/mmm", "cell": {"a": 3.255, "c": 10.521}, "sites": [["Zr", "1a", 0, 0, 0], ["Zr", "2g", 0, 0, 0.3139], ["Ru", "2h", 0.5, 0.5, 0.1585], ["Ag", "1d", 0.5, 0.5, 0.5]]}}, "notes_on_the_results": {"notes": ["No lower state came from starting with parallel or opposed spins."]}, "run_times": {"relaxation_and_ground_state": ["The learned potential PET-MAD, first guess at the structure, which DFT may not use (6 atoms): 13 s on 4 vCPUs (Intel Xeon).", "r²SCAN single point, 11 runs: from 5 s (6 atoms, 288 k-points, light settings) to 28 s (12 atoms, 144 k-points, spin-polarised, light settings) on 4 vCPUs (AMD EPYC), summing to 2.8 min.", "r²SCAN relaxation (6 atoms, 324 k-points, 5 steps): 12 s on 4 vCPUs (AMD EPYC).", "r²SCAN single point with band energies (6 atoms, 392 k-points, bands at 196 k-points): 17 s on 4 vCPUs (AMD EPYC).", "Together these used 14 vCPU-minutes."]}}